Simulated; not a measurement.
{"formula": "LaMnO3", "space_group": "Pnma", "property": "magnetic ground state among collinear orders", "method": {"name": "r²SCAN+U (U = 1.7 eV on Mn)", "program": "dft", "known_error": "On oxides and halides with a U in our tests, it told rightly whether a magnet has a net moment or is an antiferromagnet in 158 of 184, missed measured ordered moments by 0.3 μB on average, and gave an order to 10 of 11 that really have none. Its competing phases and elements may have used one too. Put on one zero, their energies agreed within 0.13 meV per atom in nine of ten, but about one magnetic run in fifty ended in another state."}, "notes": ["The moments are spins alone, and a site's is that within a sphere whose radius is about 0.4 of its atom's shortest bond.", "The polarisation is averaged over about 0.1 eV."], "caution": "Some of these results are doubtful; see the notes after them.", "structure": {"cell": {"a": 5.56, "b": 7.865, "c": 5.548}, "sites": [["La", "4c", 0.0297, 0.25, 0.4934], ["Mn", "4a", 0, 0, 0], ["O", "4c", 0.4876, 0.25, 0.5728], ["O", "8d", 0.2181, 0.5391, 0.722]], "relaxed_in": "r²SCAN+U (U = 1.7 eV on Mn)", "starting_structure": "a measured one from the Crystallography Open Database"}, "values": {"magnetic_order": "ferromagnetic", "kind_of_order_is_decided_in_this_method": false, "net_moment_μB_per_formula_unit": 4.0, "magnetisation_T": 0.77, "site_moments_μB": {"Mn": 3.5}, "spin_polarisation_at_fermi_level_percent": 100, "whole_band_gap_of_the_insulating_spin_eV": 4.2, "list_of_orders": [{"order": "parallel spins", "energy_meV_per_magnetic_atom": 0}, {"order": "spins opposed in half of the Mn–Mn pairs at 3.91 Å, none at 3.94 Å and 2/5 at 5.55 Å", "energy_meV_per_magnetic_atom": 46}, {"order": "spins opposed in all of the Mn–Mn pairs at 3.91 Å, none at 3.94 Å and 4/5 at 5.55 Å", "energy_meV_per_magnetic_atom": 80}, {"order": "spins opposed in none of the Mn–Mn pairs at 3.91 Å, half at 3.94 Å and 2/5 at 5.55 Å", "energy_meV_per_magnetic_atom": 89}, {"order": "spins opposed in all of the Mn–Mn pairs at 3.91 Å, all at 3.94 Å and none at 5.55 Å", "energy_meV_per_magnetic_atom": 280}]}, "measured": ["The measured magnetic order is antiferromagnetic, in an A-type pattern, by neutron diffraction, on a single crystal, at low temperature (Quijada et al., arXiv:cond-mat/0102437, 2001).", "The measured ordered moment of its Mn atoms is 3.87 μB (quoted by Mihalik et al., arXiv:1310.3592, 2013).", "A real order can be non-collinear, or repeat over a longer distance than any of the few arrangements that are calculated.", "An ordered moment that is measured by neutrons includes the orbital part, and in an antiferromagnet is lowered by zero-point fluctuations of the spins, while a calculated one is the spin within a sphere.", "Measured: ordered moment 3.7 μB (for Mn).", "Measured: ordered moment 3.7 μB (orthorhombic, for Mn, 4.2 K)."], "ground_state": {"method": "r²SCAN+U", "program": "dft", "energy_above_hull_meV_per_atom": 0}, "notes_on_the_results": {"notes": ["By their coarse meshes of k-points, the list's energies can be several meV off.", "The pairs that O bridges at over 140° are Mn–O–Mn at 3.93 Å (156 to 158°).", "This is the lowest state found from 21 collinear starts. The list's distances and energies, per Mn, are from rougher runs with fewer k-points, on the structure relaxed from parallel spins. With the two compared states relaxed and with the full k-points, the best other state lies 20 meV per Mn higher. That state (spins opposed in all of the pairs at 3.91 Å, none at 3.94 Å and 4/5 at 5.55 Å) was relaxed from the starting structure, and keeps the unequal bonds that the first relaxation evened out. The method can wrongly favour parallel spins on even bonds, as it does in LaMnO₃, so the real crystal may be in that state. The list leaves out further states, from +90 up.", "The electrons with a U may settle in several states, and this is the lowest that a search found in this cell.", "It is a half-metal, with its gap in the minority spin.", "The crystal comes out as a metal with its U, which suits insulators: a U favours moments, and an order of charges or orbitals that would open a gap can be missed."]}}